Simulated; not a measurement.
{"material": "HfO2 with Sc on 18.8% of the cation sites and compensating vacancies on 4.69% of the O sites, stress-free", "wanted": "its permittivity, stiffness and piezoelectric constants", "series": ["Fluorite oxides with 6 Sc on cation sites and 3 anion vacancies, in a cell of 32 formula units, stress-free: the host changes", "HfO2 with 6 X on cation sites and 3 anion vacancies, in a cell of 32 formula units, stress-free: the element X changes", "HfO2 with 2n Sc on cation sites and n anion vacancies, in a cell of 32 formula units, stress-free: the number n changes"], "method": "Plane-wave PAW DFT in our DFT code, at 0 K, in a neutral periodic cell of 32 formula units, Hf26Sc6O61, with a smooth cutoff centred at 570 eV (510 in HSE06). Structures were searched with the learned potential PET-MAD, and relaxed on the forces of r²SCAN+rVV10. The cations are in one fixed quasi-random arrangement. Vacancies and guest anions are on the lowest sites that a search of each stress-free phase found. The search for the tetragonal phase leans against forms in which Hf and Zr lose their eighth bond, so such a form can lie lower. The cell's edges are relaxed and its angles held, but for the monoclinic one. Values in r²SCAN, PBEsol, LDA and HSE06 are each relaxed again in that functional, on its own lattice. Gaps are between the last filled and the first empty level on four k-points that include Γ, after a search for lower electronic states. Optical permittivities and Born charges are by perturbation theory, on k-points that our DFT code refines. The ions' harmonic response, the stiffness and the Berry phases are by finite differences on the k-point (¼, ¼, ¼), and in HSE06 on those four points.", "definitions": "Permittivities are relative and at fixed strain, stiffnesses are at fixed field, and piezoelectric constants are the proper ones. All are those of one domain, with no part from moving walls, hopping defects or a change of phase. Axes 1, 2 and 3 are x, y and z, which lie along or near each cell's a, b and c. In the polar phase a is the long axis, and c points along the polarisation as counted from the fluorite structure. The tetragonal phase has a cell like the fluorite's, and its fourfold axis is that of its largest shift, which is usually a. d33f is along c, with the plane across it clamped. A mean is a third of the trace. The effective polar frequency is that at which one vibration with all the Born charges' strength would give the ions' part of the permittivity. The shifts are means along axis 3, for a field or a strain along it, and linearity is tested only there. Coordinations are Hoppe's effective ones.", "known_errors": ["Mean errors of r²SCAN+rVV10 against measurements at room temperature, with marks that were set beforehand: monoclinic and polar fluorites' static permittivity, 17% on 4 values (mark 25%); bulk yttria-stabilised zirconia's static permittivity, 21% on 4 values (mark 20%) and 44% on 1 change with doping, which misses; doped tetragonal and cubic films' static permittivity, 41% on 6 values (mark 25%), which misses; yttria-stabilised zirconia's optical permittivity, 9% on 1 value (mark 10%).", "For HfO2 and its alloys alone, the sizes were off by these amounts: static permittivity −31 to +145% (8 values).", "For ZrO2 and its alloys alone, the sizes were off by these amounts: static permittivity −11 to +27% (6 values); optical permittivity +9% (1 value).", "Laboratories differ by up to about half on these permittivities. Stiffnesses, piezoelectric constants, strained films and uncompensated vacancies weren't checked against measurements.", "Against denser k-meshes, in one or two doped cells, the semilocal permittivities, stiffnesses and e33 moved by 0.2% at most, and the shears' e by under 2%, but the one k-point splits tetragonal HfO2's two equal principal values by up to 6%.", "In 16 polar cells VASP, along our DFT code's patterns of shifts, differed on average by 2.9% in the ions' part of ε33, 3.7% in e33 and 0.6% in C33.", "In 3 doped hafnias, the standard deviation between two or three quasi-random arrangements was 0 to 2% in the monoclinic phase's mean static permittivity, 1 to 5% in the polar one's, 18 to 39% in the tetragonal one's and 7 to 43% in e33.", "In 5 doped zirconias, the standard deviation between two or three quasi-random arrangements was 0 to 1% in the monoclinic phase's mean static permittivity, 1 to 10% in the polar one's, 2 to 7% in the tetragonal one's and 3 to 32% in e33."], "doubts": ["Some of these results are doubtful; see the notes after them."], "phases": {"polar orthorhombic (Pca2₁)": {"mean_static_permittivity": {"r²SCAN+rVV10": 26.0, "r²SCAN": 25.2, "PBEsol": 26.9, "LDA": 38.0, "HSE06": 25.0}, "static_permittivity_11_22_33": {"r²SCAN+rVV10": [20.0, 23.4, 34.5], "r²SCAN": [20.4, 23.9, 31.4], "PBEsol": [21.3, 25.1, 34.3], "LDA": [20.8, 26.6, 66.6], "HSE06": [19.6, 23.1, 32.1]}, "mean_optical_permittivity": {"r²SCAN+rVV10": 4.64, "r²SCAN": 4.62, "PBEsol": 5.04, "LDA": 5.07, "HSE06": 4.31}, "e33_C_per_m2": {"r²SCAN+rVV10": 0.77, "r²SCAN": 0.28, "PBEsol": 0.54, "LDA": 1.97, "HSE06": 0.26}, "e31_C_per_m2": {"r²SCAN+rVV10": 1.16, "r²SCAN": -0.01, "PBEsol": 0.82, "LDA": 5.62, "HSE06": 0.04}, "e32_C_per_m2": {"r²SCAN+rVV10": -0.28, "r²SCAN": -0.79, "PBEsol": -0.5, "LDA": 0.42, "HSE06": -0.86}, "e15_C_per_m2": {"r²SCAN+rVV10": 0.14, "r²SCAN": 0.06, "PBEsol": 0.13, "LDA": 0.27, "HSE06": 0.01}, "e24_C_per_m2": {"r²SCAN+rVV10": 0.84, "r²SCAN": 0.82, "PBEsol": 0.87, "LDA": 1.16, "HSE06": 0.75}, "d33_pm_per_V": {"r²SCAN+rVV10": 1.8, "r²SCAN": 1.5, "PBEsol": 1.7, "LDA": 2.2, "HSE06": 1.5}, "d31_pm_per_V": {"r²SCAN+rVV10": 4.1, "r²SCAN": 0.6, "PBEsol": 3.5, "LDA": 25.4, "HSE06": 0.6}, "d32_pm_per_V": {"r²SCAN+rVV10": -2.6, "r²SCAN": -3.2, "PBEsol": -3.3, "LDA": -6.1, "HSE06": -3.9}, "d15_pm_per_V": {"r²SCAN+rVV10": 2.2, "r²SCAN": 0.7, "PBEsol": 2.2, "LDA": 4.5, "HSE06": -0.9}, "d24_pm_per_V": {"r²SCAN+rVV10": 12.0, "r²SCAN": 12.1, "PBEsol": 14.1, "LDA": 18.7, "HSE06": 10.7}, "d33f_pm_per_V": {"r²SCAN+rVV10": 1.85, "r²SCAN": 0.7, "PBEsol": 1.42, "LDA": 4.83, "HSE06": 0.6}, "C11_C22_C33_GPa": {"r²SCAN+rVV10": [328, 397, 408], "r²SCAN": [332, 391, 408], "PBEsol": [316, 378, 390], "LDA": [296, 417, 424], "HSE06": [322, 391, 409]}, "C23_C13_C12_GPa": {"r²SCAN+rVV10": [124, 89, 122], "r²SCAN": [126, 93, 123], "PBEsol": [123, 91, 122], "LDA": [134, 92, 124], "HSE06": [121, 85, 114]}, "C44_C55_C66_GPa": {"r²SCAN+rVV10": [70, 51, 89], "r²SCAN": [68, 48, 87], "PBEsol": [64, 48, 84], "LDA": [65, 56, 79], "HSE06": [69, 43, 84]}, "Hill_bulk_and_shear_moduli_GPa": {"r²SCAN+rVV10": [197, 88], "r²SCAN": [199, 86], "PBEsol": [192, 82], "LDA": [196, 85], "HSE06": [191, 82]}, "gap_eV": {"r²SCAN+rVV10": 4.3, "r²SCAN": 4.31, "PBEsol": 3.81, "LDA": 3.9, "HSE06": 5.48}, "lattice_constants_A": {"r²SCAN+rVV10": [5.166, 5.037, 5.062], "r²SCAN": [5.185, 5.049, 5.075], "PBEsol": [5.165, 5.035, 5.059], "LDA": [5.099, 4.993, 5.012], "HSE06": [5.183, 5.052, 5.075]}, "what_explains_them_in_r²SCAN+rVV10": {"volume_per_cation_site_A3": 32.93, "density_g_per_cm3": 9.275, "by_element": {"Sc": {"coordination": 6.2, "bond_A": 2.136, "bader_charge_e": 2.12, "mean_born_charge_e": 3.93, "shift_against_O_pm_per_MV_per_cm": 1.4, "shift_against_O_pm_per_percent_of_strain": -0.24}, "Hf": {"coordination": 6.5, "bond_A": 2.122, "bader_charge_e": 2.72, "mean_born_charge_e": 5.14, "shift_against_O_pm_per_MV_per_cm": 1.36, "shift_against_O_pm_per_percent_of_strain": 0.35}, "O": {"coordination": 3.4, "bond_A": 2.126, "bader_charge_e": -1.37, "mean_born_charge_e": -2.58}}, "largest_shear_stress_that_the_held_shape_leaves_GPa": 0.7, "anions'_mean_polar_shift_A": 0.194, "vacancies'_and_guest_anions'_sites": [{"what": "anion vacancy", "bonded_sites": ["Hf", "Hf", "Sc"], "nearest_dopant_A": 2.2, "nearest_vacancy_A": 3.0}, {"what": "anion vacancy", "bonded_sites": ["Hf", "Hf", "Sc"], "nearest_dopant_A": 2.2, "nearest_vacancy_A": 5.1}, {"what": "anion vacancy", "bonded_sites": ["Hf", "Sc", "Sc"], "nearest_dopant_A": 2.0, "nearest_vacancy_A": 3.0}], "effective_polar_frequency_per_cm": 268, "ions'_part_of_the_permittivity_33": {"linear": 29.8, "between fields of ±1 MV/cm": 30.6}, "with_the_ions_clamped": {"e33_C_per_m2": 0.44, "C33_GPa": 461}, "ions'_part_of_e33_C_per_m2": {"linear": 0.33, "between strains of ±0.5%": 0.35}}}, "tetragonal (P4₂/nmc)": {"mean_static_permittivity": {"r²SCAN+rVV10": 23.6, "r²SCAN": 24.4, "PBEsol": 25.2, "LDA": 24.5, "HSE06": 23.3}, "static_permittivity's_principal_values": {"r²SCAN+rVV10": [21.8, 23.3, 25.8], "r²SCAN": [22.2, 24.1, 26.8], "PBEsol": [23.4, 24.9, 27.3], "LDA": [22.6, 23.7, 27.2], "HSE06": [21.4, 23.1, 25.3]}, "mean_optical_permittivity": {"r²SCAN+rVV10": 4.67, "r²SCAN": 4.65, "PBEsol": 5.07, "LDA": 5.1, "HSE06": 4.35}, "Hill_bulk_and_shear_moduli_GPa": {"r²SCAN+rVV10": [217, 94]}, "gap_eV": {"r²SCAN+rVV10": 4.73, "r²SCAN": 4.74, "PBEsol": 4.18, "LDA": 4.14, "HSE06": 5.94}, "lattice_constants_A": {"r²SCAN+rVV10": [5.081, 5.062, 5.066], "r²SCAN": [5.095, 5.074, 5.08], "PBEsol": [5.078, 5.058, 5.062], "LDA": [5.024, 5.014, 5.011], "HSE06": [5.094, 5.074, 5.079]}, "share_of_Hf_and_Zr_with_eight_bonds_of_those_that_vacancies_allow": {"r²SCAN+rVV10": 0.31, "r²SCAN": 0.25, "PBEsol": 0.31, "LDA": 0.43, "HSE06": 0.25}, "note": "In r²SCAN+rVV10 it's nearer to the cubic phase than to the tetragonal one.", "what_explains_them_in_r²SCAN+rVV10": {"volume_per_cation_site_A3": 32.57, "density_g_per_cm3": 9.378, "by_element": {"Sc": {"coordination": 6.4, "bond_A": 2.156, "bader_charge_e": 2.12, "mean_born_charge_e": 3.88, "shift_against_O_pm_per_MV_per_cm": 0.9}, "Hf": {"coordination": 6.8, "bond_A": 2.133, "bader_charge_e": 2.73, "mean_born_charge_e": 5.15, "shift_against_O_pm_per_MV_per_cm": 0.7}, "O": {"coordination": 3.6, "bond_A": 2.14, "bader_charge_e": -1.37, "mean_born_charge_e": -2.58}}, "largest_shear_stress_that_the_held_shape_leaves_GPa": 0.9, "anions'_mean_tetragonal_shift_along_a_b_c_A": [0.08, 0.11, 0.03], "vacancies'_and_guest_anions'_sites": [{"what": "anion vacancy", "bonded_sites": ["Hf", "Hf", "Hf", "Sc"], "nearest_dopant_A": 2.2, "nearest_vacancy_A": 5.7}, {"what": "anion vacancy", "bonded_sites": ["Hf", "Hf", "Hf", "Sc"], "nearest_dopant_A": 2.2, "nearest_vacancy_A": 5.7}, {"what": "anion vacancy", "bonded_sites": ["Hf", "Hf", "Sc", "Sc"], "nearest_dopant_A": 2.2, "nearest_vacancy_A": 5.7}], "effective_polar_frequency_per_cm": 285, "ions'_part_of_the_permittivity_33": {"linear": 18.4, "between fields of ±1 MV/cm": 18.5}}}, "monoclinic (P2₁/c)": {"mean_static_permittivity": {"r²SCAN+rVV10": 16.4, "r²SCAN": 16.8, "PBEsol": 17.4, "LDA": 16.6, "HSE06": 16.1}, "static_permittivity's_principal_values": {"r²SCAN+rVV10": [14.2, 16.9, 18.2], "r²SCAN": [14.5, 17.3, 18.6], "PBEsol": [15.0, 17.9, 19.3], "LDA": [14.3, 17.0, 18.4], "HSE06": [14.1, 16.6, 17.8]}, "mean_optical_permittivity": {"r²SCAN+rVV10": 4.46, "r²SCAN": 4.43, "PBEsol": 4.82, "LDA": 4.85, "HSE06": 4.14}, "Hill_bulk_and_shear_moduli_GPa": {"r²SCAN+rVV10": [199, 94]}, "gap_eV": {"r²SCAN+rVV10": 4.3, "r²SCAN": 4.37, "PBEsol": 3.88, "LDA": 3.8, "HSE06": 5.54}, "lattice_constants_A": {"r²SCAN+rVV10": [5.26, 5.12, 5.151], "r²SCAN": [5.279, 5.136, 5.159], "PBEsol": [5.259, 5.12, 5.15], "LDA": [5.209, 5.074, 5.109], "HSE06": [5.281, 5.145, 5.156]}, "what_explains_them_in_r²SCAN+rVV10": {"angles_deg": [90.0, 90.0, 99.5], "volume_per_cation_site_A3": 34.2, "density_g_per_cm3": 8.931, "by_element": {"Sc": {"coordination": 6.0, "bond_A": 2.117, "bader_charge_e": 2.11, "mean_born_charge_e": 3.87, "shift_against_O_pm_per_MV_per_cm": 0.55}, "Hf": {"coordination": 6.5, "bond_A": 2.117, "bader_charge_e": 2.71, "mean_born_charge_e": 5.03, "shift_against_O_pm_per_MV_per_cm": 0.47}, "O": {"coordination": 3.4, "bond_A": 2.118, "bader_charge_e": -1.36, "mean_born_charge_e": -2.52}}, "largest_shear_stress_that_the_held_shape_leaves_GPa": 1.2, "vacancies'_and_guest_anions'_sites": [{"what": "anion vacancy", "bonded_sites": ["Hf", "Hf", "Sc"], "nearest_dopant_A": 2.1, "nearest_vacancy_A": 4.0}, {"what": "anion vacancy", "bonded_sites": ["Hf", "Sc", "Sc"], "nearest_dopant_A": 2.1, "nearest_vacancy_A": 4.0}, {"what": "anion vacancy", "bonded_sites": ["Hf", "Hf", "Sc"], "nearest_dopant_A": 2.1, "nearest_vacancy_A": 5.6}], "effective_polar_frequency_per_cm": 350, "ions'_part_of_the_permittivity_33": {"linear": 12.3, "between fields of ±1 MV/cm": 12.3}}}}, "changes": {"from": "HfO2, stress-free", "the polar phase's mean static permittivity": {"r²SCAN+rVV10": 5.1, "r²SCAN": 3.6, "PBEsol": 4.6, "LDA": 16.9, "HSE06": 4.2, "methods_agree_on_the_sign": "yes"}, "the polar phase's e33, in C/m²": {"r²SCAN+rVV10": 2.17, "r²SCAN": 1.55, "PBEsol": 1.88, "LDA": 3.44, "HSE06": 1.56, "methods_agree_on_the_sign": "yes"}, "the polar phase's d33 with its plane clamped, in pm/V": {"r²SCAN+rVV10": 5.27, "r²SCAN": 3.8, "PBEsol": 4.84, "LDA": 8.47, "HSE06": 3.71, "methods_agree_on_the_sign": "yes"}, "the tetragonal phase's mean static permittivity": {"r²SCAN+rVV10": -56.0, "r²SCAN": -97.7, "PBEsol": -60.2, "LDA": -31.7, "HSE06": -58.0, "methods_agree_on_the_sign": "yes"}, "the monoclinic phase's mean static permittivity": {"r²SCAN+rVV10": -0.9, "r²SCAN": -0.8, "PBEsol": -0.8, "LDA": -0.9, "HSE06": -0.9, "methods_agree_on_the_sign": "yes"}}, "r²SCAN+rVV10_structure_of_the_polar_phase": {"cell_A": [[10.332, 0.0, 0.0], [0.0, 10.075, 0.0], [0.0, 0.0, 10.124]], "fractional_positions": {"Sc": "0.9929 0.9882 0.0186; 0.7532 0.4860 0.7468; 0.4930 0.7475 0.7329; 0.4892 0.4840 0.5000; 0.5161 0.2573 0.2513; 0.2798 0.4977 0.7537", "Hf": "0.9830 0.9965 0.5062; 0.0097 0.7672 0.7623; 0.0132 0.7584 0.2590; 0.9814 0.4921 0.0045; 0.0114 0.4990 0.4858; 0.0238 0.2878 0.7360; 0.0178 0.2527 0.2496; 0.7368 0.9788 0.7393; 0.7621 0.9975 0.2456; 0.7508 0.7606 0.0038; 0.7292 0.7625 0.4864; 0.7617 0.4853 0.2590; 0.7342 0.2563 0.0054; 0.7380 0.2545 0.4986; 0.4890 0.9880 0.9935; 0.4767 0.9928 0.4962; 0.5112 0.7510 0.2412; 0.4847 0.4868 0.0056; 0.5175 0.2587 0.7521; 0.2621 0.9937 0.7572; 0.2692 0.9940 0.2467; 0.2332 0.7572 0.0009; 0.2315 0.7603 0.5099; 0.2712 0.4878 0.2520; 0.2318 0.2607 0.0000; 0.2445 0.2593 0.5002", "O": "0.8661 0.9002 0.8729; 0.8700 0.8488 0.6233; 0.8621 0.8695 0.3754; 0.8846 0.8512 0.1283; 0.8769 0.6307 0.8494; 0.9033 0.6151 0.3649; 0.8239 0.5958 0.0963; 0.8746 0.3437 0.8703; 0.8933 0.4110 0.6227; 0.8763 0.3583 0.3776; 0.8835 0.3591 0.1269; 0.8366 0.1081 0.6108; 0.9289 0.0964 0.3345; 0.8284 0.0983 0.0820; 0.6182 0.8523 0.8633; 0.6175 0.8826 0.6088; 0.6108 0.8867 0.3668; 0.6401 0.8944 0.1154; 0.6547 0.6284 0.6245; 0.6670 0.6498 0.3318; 0.5820 0.6553 0.0671; 0.6218 0.3938 0.8788; 0.6435 0.3694 0.6311; 0.6253 0.3907 0.3827; 0.6334 0.3927 0.1296; 0.6841 0.1416 0.8388; 0.5793 0.1396 0.5844; 0.6804 0.1519 0.3353; 0.5718 0.1527 0.0756; 0.3601 0.8550 0.8734; 0.3712 0.8650 0.6237; 0.3583 0.8495 0.3718; 0.3888 0.8587 0.1204; 0.4431 0.5892 0.8352; 0.3486 0.6142 0.5885; 0.4265 0.5935 0.3246; 0.3244 0.5972 0.0818; 0.3710 0.3485 0.8774; 0.3912 0.3536 0.6262; 0.3707 0.3592 0.3781; 0.3779 0.3536 0.1273; 0.4332 0.0864 0.8191; 0.3163 0.0938 0.5775; 0.4303 0.0893 0.3245; 0.3192 0.0875 0.0634; 0.1138 0.8975 0.8834; 0.1225 0.9012 0.6335; 0.1122 0.8905 0.3828; 0.1359 0.8845 0.1355; 0.1667 0.6578 0.8324; 0.0617 0.6612 0.5917; 0.1619 0.6380 0.3506; 0.0689 0.6528 0.0880; 0.1171 0.4042 0.8729; 0.1475 0.4013 0.6209; 0.1233 0.3866 0.3689; 0.1309 0.3971 0.1223; 0.1571 0.1579 0.8224; 0.0674 0.1715 0.5671; 0.1841 0.1555 0.3233; 0.0736 0.1574 0.0793"}}, "notes_on_the_results": {"doubts": ["In every method the polar cell lies 28 to 39% of the way from the pure phase to the tetragonal phase, so its piezoelectric constants can be far from an undistorted one's.", "Of two searches for the stress-free polar phase, before any neutral vacancy was added, the less distorted cell was kept, which lay 29% of the way to another phase or variant. The other, at 36%, was 6 meV per formula unit lower in r²SCAN+rVV10.", "The methods disagree widely on the polar phase's e33, in C/m²: from 0.26 to 1.97.", "In every method the tetragonal cell has distorted with the cell's own period, and only 25 to 43% of the Hf and Zr that could have eight bonds keep them. That can halve its permittivity."]}, "run_times": ["one phase's search with PET-MAD, and its r²SCAN+rVV10 relaxations in our DFT code, 3 runs (93 atoms): 1,379 to 2,022 s each on 4 vCPUs (AMD EPYC).", "one phase's search with PET-MAD, and its r²SCAN+rVV10 relaxations in our DFT code, 3 runs (93 atoms): 2,224 to 5,955 s each on 8 vCPUs (AMD EPYC).", "r²SCAN+rVV10 relaxations and responses to fields and strains, for 3 phases, in our DFT code (93 atoms): 3,657 s on 16 vCPUs (AMD EPYC).", "the phases relaxed again in r²SCAN, in our DFT code, with steps from PET-MAD (93 atoms): 123 s on 8 vCPUs (AMD EPYC).", "r²SCAN relaxations and responses to fields and strains, for 3 phases, in our DFT code (93 atoms): 1,805 s on 16 vCPUs (AMD EPYC).", "the phases relaxed again in PBEsol, in our DFT code, with steps from PET-MAD (93 atoms): 147 s on 8 vCPUs (AMD EPYC).", "PBEsol relaxations and responses to fields and strains, for 3 phases, in our DFT code (93 atoms): 1,426 s on 16 vCPUs (AMD EPYC).", "the phases relaxed again in LDA, in our DFT code, with steps from PET-MAD (93 atoms): 244 s on 8 vCPUs (AMD EPYC).", "LDA relaxations and responses to fields and strains, for 3 phases, in our DFT code (93 atoms): 1,443 s on 16 vCPUs (AMD EPYC).", "HSE06 relaxations and responses to fields and strains, for 3 phases, in our DFT code (93 atoms): 481 s on one H200."]}